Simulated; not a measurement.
{"formula": "K2MgNiF6", "space_group": "P4/mmm", "property": "magnetic ground state among collinear orders", "method": {"name": "r²SCAN+U (U = 2.4 eV on Ni)", "program": "dft", "known_error": "On oxides and halides with a U in our tests, it told rightly whether a magnet has a net moment or is an antiferromagnet in 158 of 184, missed measured ordered moments by 0.3 μB on average, and gave an order to 10 of 11 that really have none. Its competing phases and elements may have used any of our builds. Put on one zero, their energies agreed within 0.13 meV per atom in nine of ten, but about one magnetic run in fifty ended in another state."}, "notes": ["The moments are spins alone, and a site's is that within a sphere whose radius is about 0.4 of its atom's shortest bond.", "In our tests on five chlorides and bromides, the gap in r²SCAN with a U was up to 1.5 eV too narrow. We have tested no fluoride, whose gap may be several eV too narrow."], "caution": "Some of these results are doubtful; see the notes after them.", "structure": {"cell": {"a": 4.001, "c": 7.988}, "sites": [["K", "2g", 0, 0, 0.2521], ["Mg", "1c", 0.5, 0.5, 0], ["Ni", "1d", 0.5, 0.5, 0.5], ["F", "2e", 0, 0.5, 0.5], ["F", "2f", 0, 0.5, 0], ["F", "2h", 0.5, 0.5, 0.2485]], "relaxed_in": "r²SCAN+U (U = 2.4 eV on Ni)", "starting_structure": "a calculated one, made by putting other elements into a structure from the Materials Project or the Crystallography Open Database and relaxing it with the learned potential PET-OMat"}, "values": {"magnetic_order": "antiferromagnetic", "kind_of_order_is_decided_in_this_method": true, "net_moment_μB_per_formula_unit": 0.0, "site_moments_μB": {"Ni": [1.74, -1.74]}, "list_of_orders": [{"order": "the ground state's order (spins opposed in all of the Ni–Ni pairs at 4.00 Å and all at 7.99 Å)", "energy_meV_per_magnetic_atom": -50}, {"order": "spins opposed in all of the Ni–Ni pairs at 4.00 Å and none at 7.99 Å", "energy_meV_per_magnetic_atom": -50}, {"order": "spins opposed in half of the Ni–Ni pairs at 4.00 Å and all at 7.99 Å", "energy_meV_per_magnetic_atom": -26}, {"order": "spins opposed in half of the Ni–Ni pairs at 4.00 Å and none at 7.99 Å", "energy_meV_per_magnetic_atom": -26}, {"order": "parallel spins", "energy_meV_per_magnetic_atom": 0}]}, "ground_state": {"method": "r²SCAN+U", "program": "dft", "energy_above_hull_meV_per_atom": 1}, "notes_on_the_results": {"notes": ["By their coarse meshes of k-points, the list's energies can be several meV off.", "Spins are opposed in all of the Ni–Ni pairs at 4.00 Å and in none at 5.66 Å. The spins form alternating (111) layers, 2.7 Å apart. The pairs that F bridges at over 140° are Ni–F–Ni at 4.00 Å (180°), all opposed.", "This is the lowest state found from seven collinear starts. The list's distances and energies, per Ni, are from rougher runs with fewer k-points, on the structure relaxed from parallel spins. With the full k-points, and relaxed only where that promised a gain, this state lies 50 meV per Ni below parallel spins. Relaxing this order promised next to no gain, so its structure is the one to which the parallel start relaxed. The list leaves out further states, from 0.0 up."]}}